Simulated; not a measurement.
{"material": "A free film of θ (C2/m) Al2O3 with (001) faces, 4 layers of cations thick, at its crystal's own lattice, bare", "series": ["A free film of θ (C2/m) Al2O3 with (001) faces, at its crystal's own lattice, bare. What changes is the thickness."], "method": "Plane-wave PAW DFT in VASP 6.6.1, with static nuclei and a 600 eV cutoff, on a neutral periodic film of Al8O12 with 14 Å of vacuum and a dipole correction. It was cut from the crystal's r²SCAN+rVV10 structure (indexed on a cell of 11.771, 2.904 and 5.610 Å at 90.0°, 104.0° and 90.0°), with a face of 2.904 × 6.062 Å at 76.1°. Energies are on a 4×2 k-mesh that is shifted off Γ. Levels are on a 4×2 one with Γ, which can miss a band's edge, and so are HSE06's energies, as differences from r²SCAN+rVV10's. One-shot HSE06 is HSE06's energy and levels on r²SCAN+rVV10's orbitals, without self-consistency. There is no vibrational energy, substrate or electrode. The learned potential PET-MAD, with an electrostatic term of ours, relaxed 286 arrangements of a face on 2 cuts of the crystal, with the inside held, and then 53 whole films. It also relaxed 16 starts made from the forms that like films take at another thickness or strain, in a smaller cell or in a like compound. With steps from PET-MAD, r²SCAN+rVV10 relaxed 4 structures, and this is the lowest that keeps the phase. The others ended -0.16, +1.34 and +1.68 eV from it. No larger cell was searched, and no other phase unless this film or a like one fell into it. Every atom was free, with no symmetry. The other functionals' values are single points on that structure and on its crystal's. By our own marks, a film keeps its phase if at most a twentieth of its middle layers' bonds break, as few are new, and as vectors they lie within 0.35 Å of the crystal's on average. A bond that moves by over 1.2 Å counts as broken.", "known_errors": ["r²SCAN+rVV10's bare surface energies, as means over Wulff shapes, against 17 measured on oxides, nearly all by calorimetry on powders: 28% off on average (our mark is 25%), and 7 are too large in size; the changes between them are 79% off (mark 50%), and 37 of 49 go the right way. This missed our marks. The measurements disagree too: monoclinic ZrO2 has 3.45 J/m² by its heat of solution (Radha et al., 2009), and 1.93 by that of adsorbing water (Drazin and Castro, 2015).", "r²SCAN+rVV10's shifts of the outer atoms, against 18 from diffraction on TiO2, Al2O3, MgO and ZnO: 64% off on average (our mark is 40%), and 12 are too large in size; 16 of 18 have the right sign. This missed our marks.", "The crystals' ionisation energies in HSE06, one-shot or self-consistent, against 9 from photoemission on oxides and GaN: 7% off on average (our mark is 10%), and 3 are too large in size; the changes between them are 71% off (mark 50%), and 24 of 27 go the right way. This missed our marks.", "A search with twice the effort, from another seed, found a lower form, by over 0.02 J/m², in 0 of 40 bare films that keep their phase. The largest gain was 0.00 J/m², or 0% of their mean surface energy.", "The records give the forms so found, but a film with no such start may have missed as much.", "In PBEsol, Quantum ESPRESSO's energies for each area differ from VASP's by 1.1% on average, in 82 of our bare films.", "On average over the 27 of our bare Al2O3 films that had both, one-shot HSE06 differs from self-consistent HSE06 by 0.2% in the energy for each area, +0.06 eV (+0.8%) in the ionisation energy and -0.01 eV (-0.2%) in the gap."], "doubts": ["Some of these results are doubtful; see the notes after them."], "thickness_at_the_crystal's_density_nm": 1.09, "r²SCAN+rVV10_phase": "Of the 26 bonds that its middle has as cut, it has broken 0, and it has made 0 new. As vectors they lie 0.16 Å from the crystal's. The coordination there is 4.7. So it keeps its phase. It is only metastable, as another film that was found lies 0.16 eV a cell (20 meV per cation) lower in r²SCAN+rVV10, at the same lattice. Of the 28 bonds that that one's middle has as cut, it has broken 12, and it has made 2 new. As vectors they lie 0.82 Å from the crystal's. The coordination there is 4.4. So it has left its phase, as it was cut. Of the compound's crystals that we calculated, each turned and strained to fit, the nearest to its middle is θ (C2/m), with the atoms a root-mean-square 0.40 Å off. That is no close fit.", "energies": {"about": "The film's energy over that of its crystal, for the area of its two faces, so it's their mean.", "surface_energy_J_per_m2": {"r²SCAN+rVV10": 1.951, "r²SCAN": 1.736, "PBEsol": 1.695, "LDA": 1.895, "one-shot HSE06": 1.592, "HSE06": 1.589, "spread_as_percent_of_the_main_value": 19}, "the_compound's_usual_phase": "α (corundum, R-3c)", "the_film's_energy_over_that_phase's_crystal_meV_per_cation": {"r²SCAN+rVV10": 597.2, "r²SCAN": 517.6, "PBEsol": 546.6, "LDA": 633.2, "one-shot HSE06": 469.7, "HSE06": 468.5}, "its_own_crystal's_part_of_that_meV_per_cation": {"r²SCAN+rVV10": 76.9, "r²SCAN": 54.6, "PBEsol": 94.7, "LDA": 127.8, "one-shot HSE06": 45.1, "HSE06": 44.9}}, "r²SCAN+rVV10_stress": {"about": "The film's stress beyond its crystal's, as the mean of its two faces. It's positive where a face would shrink, and x is along the cell's first axis.", "surface_stress_N_per_m": {"xx": -4.87, "yy": 3.24, "xy": 0.0}}, "levels_eV": {"the_top's_vacuum_over_the_bottom's": {"r²SCAN+rVV10": 0.0, "r²SCAN": 0.0, "PBEsol": 0.0, "LDA": 0.0, "HSE06": 0.0}, "about_the_edges": "Against the vacuum beside each face. The film's own edges are its last filled and first empty levels, wherever in the film they lie. The crystal's edges are those of the bulk, placed by the mean potential at the middle layers' cations, so they leave out surface states and confinement.", "the_film's_own_edges": {"r²SCAN+rVV10": {"top": {"ionisation_energy": 6.86, "electron_affinity": 3.31}, "bottom": {"ionisation_energy": 6.86, "electron_affinity": 3.31}, "gap": 3.55}, "one-shot HSE06": {"top": {"ionisation_energy": 7.71, "electron_affinity": 3.16}, "bottom": {"ionisation_energy": 7.71, "electron_affinity": 3.15}, "gap": 4.56}, "HSE06": {"top": {"ionisation_energy": 7.66, "electron_affinity": 3.08}, "bottom": {"ionisation_energy": 7.66, "electron_affinity": 3.08}, "gap": 4.58}}, "the_crystal's_edges": {"r²SCAN+rVV10": {"top": {"ionisation_energy": 8.41, "electron_affinity": 2.85}, "bottom": {"ionisation_energy": 8.41, "electron_affinity": 2.85}, "gap": 5.56}, "one-shot HSE06": {"top": {"ionisation_energy": 9.26, "electron_affinity": 2.69}, "bottom": {"ionisation_energy": 9.26, "electron_affinity": 2.69}, "gap": 6.57}, "HSE06": {"top": {"ionisation_energy": 9.21, "electron_affinity": 2.6}, "bottom": {"ionisation_energy": 9.21, "electron_affinity": 2.6}, "gap": 6.61}}}, "r²SCAN+rVV10_structure": {"about": "Coordinations are Hoppe's effective ones, with their weighted bond lengths. An anion's charge is Bader's, with its hydrogens'. A face's anions are those down to 1.2 Å under its outer layer of cations.", "space_group_within_0.05_A": "C2/m", "its_cut_leaves_two_like_faces": true, "the_crystal": {"coordination": 4.9, "bond_A": 1.85, "bader_charge_e": 2.5, "anions": ["4 O on 3 cations at 1.81 Å, -1.66 e", "2 O on 4 cations at 1.93 Å, -1.68 e"]}, "layers_of_cations_from_the_top": {"coordination": [3.9, 4.7, 4.7, 3.9], "bond_A": [1.777, 1.834, 1.834, 1.777], "bader_charge_e": [2.48, 2.5, 2.5, 2.48]}, "spacings_between_them_A": [2.832, 2.556, 2.832], "their_changes_from_the_crystal's_percent": [-0.2, -1.9, -0.2], "each_face's_anions_and_any_foreign_ones_inside": {"top": ["1 O on 2 cations at 1.71 Å, -1.61 e", "2 O on 3 cations at 1.79 Å, -1.68 e"], "bottom": ["1 O on 2 cations at 1.71 Å, -1.61 e", "2 O on 3 cations at 1.79 Å, -1.68 e"]}, "cell_A": [[2.904, 0.0, 0.0], [1.452, 5.886, 0.0], [0.0, 0.0, 23.9]], "fractional_positions": {"O": "0.0687 0.8640 0.7061; 0.7862 0.4287 0.6851; 0.4459 0.1094 0.6306; 0.1675 0.6662 0.5954; 0.8366 0.3280 0.5515; 0.5328 0.9347 0.5147; 0.1961 0.6074 0.4853; 0.8923 0.2141 0.4485; 0.5615 0.8758 0.4046; 0.2830 0.4327 0.3694; 0.9426 0.1134 0.3149; 0.6602 0.6781 0.2939", "Al": "0.9416 0.1182 0.6724; 0.1961 0.6090 0.6715; 0.4151 0.1710 0.5600; 0.6803 0.6405 0.5469; 0.0486 0.9015 0.4531; 0.3139 0.3711 0.4400; 0.5327 0.9332 0.3285; 0.7873 0.4240 0.3276"}}, "notes_on_the_results": {"doubts": ["It lies on another cut of the crystal than the one that breaks the fewest bonds, on which it ended higher or left its phase. Like films may lie on either cut, and a difference between them can be mainly due to that.", "No barrier towards the lower film was calculated, so this one may only rest on a shoulder on the way there."]}, "run_times": ["a crystal's r²SCAN+rVV10 relaxation in VASP, with steps from PET-MAD (10 atoms): 394 s on 16 vCPUs (Intel Xeon).", "a search of the faces with the learned potential PET-MAD, 3 runs (20 atoms): 75 to 165 s each on 16 vCPUs (AMD EPYC, Intel Xeon).", "a film's r²SCAN+rVV10 relaxation in VASP, with steps from PET-MAD, 4 runs (20 atoms): 96 to 247 s each on 16 vCPUs (AMD EPYC).", "relaxations with the learned potential PET-MAD, 5 runs (20 atoms): 13 to 45 s each on 8 vCPUs (AMD EPYC, Intel Xeon).", "a film's single points in VASP, in r²SCAN+rVV10, r²SCAN, PBEsol and the LDA, with Bader's charges by critic2 (20 atoms): 1,062 s on 16 vCPUs (Intel Xeon).", "a film's one-shot HSE06 single point in VASP, after one in r²SCAN+rVV10 (20 atoms): 399 s on 16 vCPUs (Intel Xeon).", "a film's HSE06 single point in VASP, after one in r²SCAN+rVV10 (20 atoms): 957 s on 16 vCPUs (Intel Xeon).", "a crystal's single points in VASP, in r²SCAN+rVV10, r²SCAN, PBEsol and the LDA, with Bader's charges by critic2, 2 runs (10 atoms): 143 to 185 s each on 8 vCPUs (AMD EPYC).", "a crystal's one-shot HSE06 single point in VASP, after one in r²SCAN+rVV10, 3 runs (10 atoms): 70 to 212 s each on 8 vCPUs (AMD EPYC).", "a crystal's HSE06 single point in VASP, after one in r²SCAN+rVV10 (10 atoms): 370 s on 16 vCPUs (AMD EPYC).", "a crystal's single points in VASP, in r²SCAN+rVV10, r²SCAN, PBEsol and the LDA, with Bader's charges by critic2 (10 atoms): 132 s on 16 vCPUs (AMD EPYC).", "a crystal's HSE06 single point in VASP, after one in r²SCAN+rVV10, 2 runs (10 atoms): 512 to 780 s each on 32 vCPUs (AMD EPYC).", "a crystal's r²SCAN+rVV10 relaxation in VASP, with steps from PET-MAD (10 atoms): 409 s on 8 vCPUs (AMD EPYC)."]}